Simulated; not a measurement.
{"formula": "AgTa(AsO4)2", "space_group": "P-3m1", "property": "orbital make-up of the electronic states", "method": {"name": "r²SCAN, with Löwdin's projections of the states", "program": "our DFT code", "known_error": "In our tests on 61 crystals, our DFT code and VASP agreed within 0.05 eV on a centre and 1 point on a share nine times in ten, but another choice of orbitals often changes a share by 10 to 60% of itself, and typically moves a centre by 0.1 eV, or by 0.3 for an early metal's d and 0.7 for a metal's p."}, "notes": ["Our DFT code projects the states on free atoms' orbitals, made orthogonal by Löwdin's method, and our own script averages over energy, so counts and shares are approximate.", "A shell's centre is the mean energy of the middle 80% of its filled states, over all its element's atoms, and its marks are the means around their 10% and 90% points. Its count includes its share of the bonds, so a formally empty shell has one too.", "What a shell has below the lowest energy that is counted, as in the 2s bands of N, O and F, is left out, so its count can be short.", "Energies are from the valence-band top, and states are counted down to −12 eV, or −17 for As 4s. A shell may have gaps between its marks, so its centre is a mean and needn't be a level. Weight in a distant band can pull a mark far out, and the centre too.", "The shares of the highest filled and the lowest empty state are means over any states that are degenerate with them. Those within 0.3 eV can differ, since a flatter band nearby can outweigh that state.", "The rest of the states lies in shells that aren't named, such as most elements' outer s, or in no orbital, as between the atoms. Most metals' empty p shells aren't projected on, so their neighbours' counts and shares take in part of that weight.", "These states are calculated without spin–orbit coupling, which would split Ta 5d.", "The remaining notes are on the crystal's structure and ground state.", "r²SCAN puts Cu's and Ag's filled d levels too high, so such a compound's gap is typically 0.8 to 1.5 eV too narrow, and can close.", "With spin–orbit coupling a gap in r²SCAN is usually too narrow, so it needn't be nearer the real one than the gap without."], "structure": {"cell": {"a": 5.405, "c": 6.601}, "sites": [["Ag", "1a", 0, 0, 0], ["Ta", "1b", 0, 0, 0.5], ["As", "2d", "1/3", "2/3", 0.2171], ["O", "2d", "1/3", "2/3", 0.971], ["O", "6i", 0.1675, 0.8325, 0.3228]], "relaxed_in": "r²SCAN", "starting_structure": "a calculated one from the Alexandria database"}, "values": {"filled_shells": {"Ag 4d": {"electrons_per_atom": 10.0, "centre_eV": -0.73, "lower_mark_eV": -2.2, "upper_mark_eV": -0.1}, "Ta 5d": {"electrons_per_atom": 2.4, "centre_eV": -4.97, "lower_mark_eV": -8.5, "upper_mark_eV": -2.7}, "As 4s": {"electrons_per_atom": 0.5, "centre_eV": -9.16, "lower_mark_eV": -9.9, "upper_mark_eV": -5.3}, "As 4p": {"electrons_per_atom": 1.2, "centre_eV": -5.2, "lower_mark_eV": -7.3, "upper_mark_eV": -1.8}, "O 2p": {"electrons_per_atom": 5.0, "centre_eV": -2.95, "lower_mark_eV": -6.8, "upper_mark_eV": -0.5}}, "shares_within_0.3_eV_of_the_valence_band_top_percent": {"O 2p": 50, "Ag 4d": 48, "As 4p": 1, "the rest": 1}, "shares_within_0.3_eV_of_the_conduction_band_bottom_percent": {"Ta 5d": 64, "O 2p": 14, "As 4p": 8, "As 4s": 4, "Ag 4d": 1, "the rest": 9}, "shares_of_the_highest_filled_state_percent": {"O 2p": 72, "Ag 4d": 26, "As 4p": 1, "the rest": 1}, "shares_of_the_lowest_empty_state_percent": {"Ta 5d": 61, "O 2p": 13, "As 4p": 9, "As 4s": 6, "the rest": 10}}, "ground_state": {"method": "r²SCAN", "program": "our DFT code", "energy_above_hull_meV_per_atom": 75, "magnetic_order": "none"}, "run_times": {"this_property": ["Our DFT code, r²SCAN single point with density of states (12 atoms, 144 k-points, 1,296-point k-mesh for the density of states): 10 s on 16 vCPUs (AMD EPYC)."]}}